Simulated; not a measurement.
{"formula": "Ag7FeF12", "space_group": "R-3", "property": "Bader charges", "method": {"name": "r²SCAN+U (U = 2.5 eV on Fe), with Bader's analysis of the density", "program": "our DFT code", "known_error": "In our tests on over 100 crystals, our DFT code's and VASP's mean charges of an element differed by 0.01 e in the median, and by about 0.3 e at most, in perchlorates, where our DFT code's match a calculation with all the electrons."}, "notes": ["Sites are numbered by element in the order of the structure's list, and are given only where an element's atoms differ by 0.05 e or more.", "A Bader charge is not an oxidation state: in a salt it's usually smaller, and in an alloy it also counts how the atoms share the space.", "Our own script averages the atoms' charges, and gives any maximum of the density on a bond between two like atoms of a non-metal or metalloid to those atoms.", "Electrons between the atoms, as in an electride, count as an atom's unless the density has a maximum there.", "The remaining notes are on the crystal's structure and ground state.", "r²SCAN+U can choose the wrong magnetic order, or give one to a crystal that really has none."], "caution": "The crystal's structure or ground state is in some doubt; see the notes after the results.", "values": {"mean_charges_e": {"Ag": 0.94, "Fe": 2.13, "F": -0.72}, "charges_of_unlike_sites_e": {"F1": -0.7, "F2": -0.75}, "mean_basin_volumes_Å3": {"Ag": 17.4, "Fe": 7.3, "F": 13.4}}, "structure": {"cell": {"a": 10.174, "c": 9.685}, "sites": [["Ag", "3a", 0, 0, 0], ["Ag", "18f", -0.0581, 0.3808, 0.1693], ["Fe", "3b", 0, 0, 0.5], ["F", "18f", 0.1391, 0.4538, 0.7729], ["F", "18f", 0.0358, 0.8605, 0.3901]], "relaxed_in": "r²SCAN+U (U = 2.5 eV on Fe)", "starting_structure": "a calculated one from the Alexandria database"}, "ground_state": {"method": "r²SCAN+U", "program": "our DFT code", "energy_above_hull_meV_per_atom": 23, "magnetic_order": "ferrimagnetic"}, "notes_on_the_results": {"notes": ["The remaining notes are on the crystal's structure and ground state.", "The crystal's relaxation moved far from the starting structure.", "The ground state's Fermi level lies about 0.3 eV below a gap of about 1.4 eV, with 2 holes between them for every 20 atoms.", "The crystal comes out as a metal with its U, which suits insulators: a U favours moments, and an order of charges or orbitals that would open a gap can be missed."]}, "run_times": {"this_property": ["Our DFT code, r²SCAN+U single point with Bader charges (20 atoms, 320 k-points, spin-polarised): 61 s on 16 vCPUs (AMD EPYC)."]}}